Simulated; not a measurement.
{"formula": "Sr2Ru2Ge2N", "space_group": "C2/m", "property": "optical response and colour of a metal", "method": {"name": "r²SCAN", "program": "dft", "known_error": "In our tests on 21 metals, its reflectance near 633 nm missed the measured one by 4 percentage points in the median, but by 19 to 28 in copper, TiN and AuAl₂, and in an earlier test by 38 in VN."}, "notes": ["The spectrum is that of independent particles, without local fields or spin–orbit coupling. The free electrons' damping isn't calculated, but taken as 0.1 eV. The transitions between bands are smeared by 0.1 eV, and their lifetimes, which would smooth peaks and dips, are left out.", "A reflectance is a flat surface's at normal incidence, and the colour is that of its mirror reflection in daylight. They and ε are means over polarisations. The film is free-standing and has that mean ε, and the sunlight is AM1.5G. The sphere is far smaller than the wavelength, and a value for a range is a mean over photon energy.", "The lowest plasmon is taken as the first energy at which ε₁ rises through zero with an ε₂ under 2, or under 5 if that zero is sharp. The strongest peak of energy loss can lie far higher. Over 8 eV ε₁ often grazes zero, so the plasmon can be many eV wide, and another zero could have counted. Its energy hasn't been tested against measurement."], "values": {"unscreened_plasma_energy_of_free_electrons_eV": 3.32, "least_unscreened_plasma_energy_over_polarisations_eV": 1.93, "polarisation_of_plasmon_and_onset": "in the direction in which the crystal conducts best", "lowest_plasmon_eV": 13.92, "interband_onset_eV": null, "reflectance_percent": {"450 nm": 44, "550 nm": 46, "633 nm": 46, "650 nm": 45}, "permittivity_at_633_nm": {"ε1": 1.6, "ε2": 17}, "interband_ε2": {"0.5 eV": 34, "0.75 eV": 22, "1 eV": 19, "1.25 eV": 17, "1.5 eV": 15, "2 eV": 17, "3 eV": 10, "5 eV": 4.9}, "colour_CIELAB": {"L*": 73, "a*": 0, "b*": 2, "C*": 2}, "sunlight_absorbed_by_an_opaque_piece_percent": 51, "daylight_through_a_10_nm_film_percent": 33, "width_of_hyperbolic_range_eV": 0.0, "absorption_of_a_small_sphere_in_water_um2_per_um3": {"400 to 700 nm": 16, "700 to 1350 nm": 7.4}, "mean_interband_ε2_from_800_to_2500_nm": 21}, "structure": {"cell": {"a": 11.524, "b": 4.092, "c": 7.339, "beta": 125.4}, "sites": [["Sr", "4i", 0.4423, 0, 0.6986], ["Ru", "4i", 0.1832, 0, 0.0708], ["Ge", "4i", 0.1835, 0, 0.736], ["N", "2a", 0, 0, 0]], "relaxed_in": "r²SCAN", "starting_structure": "a calculated one from the Alexandria database"}, "ground_state": {"method": "r²SCAN", "program": "dft", "energy_above_hull_meV_per_atom": 0, "magnetic_order": "none"}, "notes_on_the_results": {"notes": ["The free electrons' plasma energy is 3.32 eV (4.6 along b, 2.9 at 22° from a and 1.9 at 13° from c). The plasmon is given for light polarised in the direction in which the crystal conducts best. That polarisation's ε₁ first rises through zero at 1.66 eV, but with an ε₂ of 11 that is too damped to count as a plasmon. The lowest zero that is sharp, or has little loss, is the plasmon at 13.92 eV.", "For light polarised in the direction in which the crystal conducts best, the ε₂ of the transitions between bands is already over 1 at 0.3 eV, the lowest energy that is looked at, so no onset is given. A clear window, in which it stays under 1 just above the plasmon, is looked for only where the plasmon lies under 5 eV.", "At 633 nm, by axis, ε is −4.1 + 31i at 3° from a, 3.4 + 12i along b and 5.5 + 8.8i nearly perpendicular to the ab plane. Depending on the polarisation, the reflectance runs from 34 to 63%, a contrast of 29 points.", "The absorption of a small sphere of it in water has no strong, clear peak between 0.5 and 5 eV, but rises to 73 μm² per μm³ by 5 eV. The sphere's plasmon needs ε₁ near −3.5 and a small ε₂.", "From 1.90 eV to 4.57 eV, ε₁ is negative for one polarisation and positive for another, and that is the widest of several such stretches. But to count as hyperbolic it has to be larger in size than ε₂ in both, and no such range is 0.05 eV wide. Within that stretch it comes nearest at 2.20 eV, where ε is −9.7 + 17i at 8° from a and 6.4 + 6.9i nearly perpendicular to the ab plane."]}, "run_times": {"this_property": ["r²SCAN single point with independent-particle optics (7 atoms, 432 k-points, 216-point k-mesh for the optics, 105 bands, k·p interpolation between the k-points): 89 s on 4 vCPUs (AMD EPYC)."]}}